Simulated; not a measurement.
{"formula": "Y6SnGe2S3", "space_group": "C2/m", "property": "relaxed structure and formation energy", "method": {"name": "r²SCAN", "program": "dft", "known_error": "On compounds other than oxides and halides in our tests, it missed measured formation enthalpies by 0.06 eV per atom and volumes by 1.6% on average. Its competing phases and elements may have used any of our builds. Put on one zero, their energies agreed within 0.13 meV per atom in nine of ten, but about one magnetic run in fifty ended in another state."}, "notes": ["A learned potential took the relaxation's first steps, and DFT finished it. No distortion of lower symmetry was looked for, except any that an order of spins or orbitals brings, so the crystal may be unstable against one.", "The values with spin–orbit coupling rest on a further run, with no atom moved. All the others leave it out.", "The hull is built from a list of measured and predicted phases of these elements, in the same method. Most of those were relaxed by a learned potential and then loosely by DFT, which in a few left the potential's cell as it was.", "In our tests the cohesive energies of 22 transition metals missed by 0.4 eV per atom on average, and a compound carries its elements' errors in proportion.", "The states at the Fermi level are averaged over about 0.1 eV.", "A label such as Y1 counts that element's sites, in the structure's order.", "Our list of phases has no other structure of this formula, so none was compared."], "structure": {"cell": {"a": 17.897, "b": 4.07, "c": 8.245, "beta": 103.36}, "sites": [["Y", "4i", 0.1694, 0, 0.5806], ["Y", "4i", 0.1714, 0, 0.0911], ["Y", "4i", 0.501, 0, 0.2648], ["Sn", "2a", 0, 0, 0], ["Ge", "4i", 0.3337, 0, 0.6662], ["S", "2c", 0, 0, 0.5], ["S", "4i", 0.333, 0, 0.168]], "relaxed_in": "r²SCAN", "before_relaxation": {"source": "a calculated one from the Alexandria database", "space_group": "C2/m", "cell": {"a": 17.912, "b": 4.065, "c": 8.262, "beta": 103.9}, "sites": [["Y", "4i", 0.1688, 0, 0.5812], ["Y", "4i", 0.1724, 0, 0.0888], ["Y", "4i", 0.4996, 0, 0.2669], ["Sn", "2a", 0, 0, 0], ["Ge", "4i", 0.3342, 0, 0.6676], ["S", "2c", 0, 0, 0.5], ["S", "4i", 0.3333, 0, 0.1686]]}}, "values": {"formation_energy_eV_per_atom": -1.62, "energy_above_hull_meV_per_atom": 72, "cohesive_energy_eV_per_atom": 5.34, "band_gap_eV": 0.0, "states_at_fermi_level_per_eV_per_atom": 0.22, "unenhanced_sommerfeld_coefficient_mJ_per_K2_per_mol_of_atoms": 0.53, "density_g_per_cm3": 5.08, "volume_Å3_per_atom": 24.34, "magnetic_order": "none", "formation_energy_with_spin_orbit_eV_per_atom": -1.622, "band_gap_with_spin_orbit_eV": 0.0, "states_at_fermi_level_with_spin_orbit_per_eV_per_atom": 0.23, "dimensions_of_bonding": 3, "is_polar": false, "nearest_neighbours_Å": {"Y–S": 2.81, "Y–Ge": 2.86, "Y–Sn": 2.98}, "neighbours": {"Y1": "3 Ge (1 at 2.86 and 2 at 2.87 Å) and 3 S (2 at 2.91 and 1 at 2.95 Å)", "Y2": "3 S (1 at 2.81 and 2 at 2.94 Å), 2 Ge at 2.87 Å and 1 Sn at 2.98 Å", "Y3": "3 S (2 at 2.81 and 1 at 2.93 Å), 1 Ge at 2.88 Å and 2 Sn at 2.98 Å", "Sn": "6 Y at 2.98 Å [octahedron, angles 86 to 94°]", "Ge": "6 Y (1 at 2.86, 4 at 2.87 and 1 at 2.88 Å) [octahedron]", "S1": "6 Y (4 at 2.81 and 2 at 2.95 Å) [SY₆ octahedron]", "S2": "6 Y at 2.81 to 2.94 Å [SY₆ octahedron]"}, "shortest_distances_of_other_pairs_Å": {"Y–Y": 3.89}, "lowest_mixture_of_other_formulas": [{"formula": "Y2GeS", "space_group": "I4_1/amd", "share_of_atoms": 0.4, "formation_energy_eV_per_atom": -1.729, "structure_is_from": "Alexandria"}, {"formula": "Y3GeS2", "space_group": "Immm", "share_of_atoms": 0.4, "formation_energy_eV_per_atom": -1.944, "structure_is_by_analogy": true}, {"formula": "Y5Sn3S", "space_group": "P6_3/mcm", "share_of_atoms": 0.15, "formation_energy_eV_per_atom": -1.273, "structure_is_by_analogy": true}, {"formula": "YSn2", "space_group": "Cmcm", "share_of_atoms": 0.05, "formation_energy_eV_per_atom": -0.639, "structure_is_from": "the Materials Project"}], "energy_above_that_mixture_meV_per_atom": 72}, "notes_on_the_results": {"notes": ["Through its 3 S, each Y shares edges with 3 Y, and corners with 9 Y (Y–S–Y 88 to 180°). That count leaves out Sn and Ge.", "The formation energy is relative to hcp Y (ferromagnetic in r²SCAN, unlike the real metal; the moments lower that metal by about 40 meV per Y atom), grey Sn, diamond Ge and orthorhombic S₈.", "No lower state came from starting with parallel spins."]}, "run_times": {"relaxation_and_ground_state": ["The learned potential PET-MAD, first guess at the structure, which DFT may not use (12 atoms): 10 s on 4 vCPUs (Intel Xeon).", "r²SCAN single point, 2 runs (12 atoms): 15 s (36 k-points, spin-polarised) and 15 s (135 k-points, light settings) on 4 vCPUs (AMD EPYC).", "r²SCAN single point, 3 runs (12 atoms): from 9 s (135 k-points, spin-polarised, light settings) to 13 s (288 k-points) on 16 vCPUs (AMD EPYC), summing to 32 s.", "r²SCAN relaxation (12 atoms, 135 k-points, 5 steps): 15 s on 16 vCPUs (AMD EPYC).", "r²SCAN single point with band energies (12 atoms, 160 k-points, bands at 225 k-points): 14 s on 16 vCPUs (AMD EPYC).", "r²SCAN single point with density of states (12 atoms, 80 k-points, 640-point k-mesh for the density of states): 14 s on 16 vCPUs (AMD EPYC).", "r²SCAN+SOC single point with density of states (12 atoms, 80 k-points, 640-point k-mesh for the density of states): 51 s on 16 vCPUs (AMD EPYC).", "Together these used 36 vCPU-minutes."]}}